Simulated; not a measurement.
{"formula": "Mg2Ga2SeS4", "space_group": "P-3m1", "property": "point defect", "of": {"defect": "interstitial H"}, "method": {"name": "HSE06 supercell at one k-point, with the atoms held where r²SCAN+rVV10 left them after a search in PBEsol, and corrected for its size", "program": "VASP 6.6.1, with our DFT code for the band gap and the permittivities, and pydefect 0.10.1 for the correction", "known_error": "Hydrogen's levels were 0.09 eV from measured ones on average in eight semiconductors."}, "notes": ["Charges from +1 to −1 were calculated, in a supercell of 63 atoms whose images lie 9.9 Å apart. There, at one mean-value k-point, away from Γ, VASP relaxed 13 defect structures with PBEsol, and then, with r²SCAN+rVV10, the best at each charge that the defect held. A relaxation stops, often at its first step in the second functional, once it is predicted to gain under 4 meV more in the first or 8 meV in the second, and that gain is counted. One that runs out of steps may have up to 50 meV left. The size correction (after Kumagai and Oba) uses a static permittivity of 7.3 to 10.8 by axis.", "Only its likeliest places were calculated, so a lower one may have been missed. Only the nearest neighbours are listed, so longer bonds may be left out."], "caution": "The crystal's structure or ground state is in some doubt; see the notes after the results.", "structure": {"cell": {"a": 3.734, "c": 15.343}, "sites": [["Mg", "2d", "1/3", "2/3", 0.1056], ["Ga", "2d", "1/3", "2/3", 0.6661], ["Se", "1a", 0, 0, 0], ["S", "2d", "1/3", "2/3", 0.3971], ["S", "2d", "1/3", "2/3", 0.8084]], "relaxed_in": "r²SCAN+rVV10", "starting_structure": "a calculated one, made by putting other elements into a structure from the Materials Project or the Crystallography Open Database and relaxing it with the learned potential PET-OMat"}, "values": {"host_band_gap_eV": 1.34, "stable_charges": [1, -1], "transition_levels": [{"charges": "+1/-1", "above_valence_band_eV": 1.01, "below_conduction_band_eV": 0.33}]}, "ground_state": {"method": "r²SCAN+rVV10", "program": "our DFT code", "energy_above_hull_meV_per_atom": 42, "magnetic_order": "none"}, "notes_on_the_results": {"notes": ["VASP then ran HSE06 on two of the defect's structures and on the perfect cell, with the atoms held. Those are the states that were stable in r²SCAN or might become so, and the hybrid hasn't tested any other charge. The valence-band top is the perfect cell's highest level, moved by r²SCAN's step from its k-point to the true top, and the gap of 1.3 eV is HSE06's by our DFT code.", "As the Fermi level rises through the gap, the defect's charge goes from +1 to −1. (+1/−1) lies 1.01 eV above the valence-band top and 0.33 eV below the conduction-band bottom. It takes more than one electron at once (negative U), and there the charge 0 lies 0.30 eV higher by a hydrogen-like estimate.", "Counting from the valence-band top, the study from r²SCAN+rVV10's energies, in the same gap, has (+1/−1) at 0.92 eV.", "At a charge of +1, it has 1 Se at 1.53 Å. At a charge of −1, it has 3 Ga at 1.77 to 2.04 Å.", "The remaining notes are on the crystal's structure and ground state.", "At its size, the gap in r²SCAN+rVV10 is typically 20 to 40% too narrow, by our tests, and can be under half the real one."]}, "run_times": {"this_property": ["Our DFT code, r²SCAN single point (9 atoms, 72 k-points): 4 s on 4 vCPUs (Intel Xeon 6975P-C).", "Our DFT code, r²SCAN single point (9 atoms, 300 k-points): 3 s on 16 vCPUs (AMD EPYC).", "Our DFT code, r²SCAN single point with band energies, 3 runs (9 atoms, 144 k-points): from 10 s (bands at 4 k-points) to 38 s (bands at 95 k-points) on 4 vCPUs, summing to 61 s.", "Our DFT code, HSE06 single point (9 atoms, 98 k-points): 23 s on 16 vCPUs (Intel Xeon).", "Our DFT code, r²SCAN DFPT Γ-point phonons, permittivity and Born charges with their ground state (9 atoms, 144 k-points, 432-point k-mesh for the density and further k-points of its own for the field's response): 3.1 min on 4 vCPUs (Intel Xeon 6975P-C).", "pydefect, finite-size charge corrections, 21 runs: 1 to 5 s each on 4 vCPUs, summing to 47 s.", "Its runs, timed or not, include those on the perfect crystal, and the semilocal search for the defect's structures."]}}